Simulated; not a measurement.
{"formula": "ZrB2", "space_group": "P6/mmm", "property": "the elastic constants, and the bulk, shear and Young's moduli", "method": {"name": "small strains, starting from the crystal as relaxed in rVV10", "program": "VASP 6.6.1", "run_in": "rVV10", "as_run": ["VASP strained the relaxed crystal, in rVV10."], "in_general": "The cell is strained slightly along each independent direction, its atoms are relaxed, and the elastic constants are read from the stresses, in the ground state's own method and magnetic order. The moduli are Hill's means for a dense polycrystal at 0 K. They say how a perfect crystal gives at first, and nothing of when it yields or breaks. Our DFT code, VASP or ABINIT gives the forces and stresses, and our own scripts fit the constants to them. Outside our DFT code they also relax the atoms, and they correct VASP's stress for its cutoff."}, "notes": ["VASP strained the relaxed crystal, in rVV10."], "values": {"bulk_modulus_in_GPa": 235, "shear_modulus_in_GPa": 225, "Young's_modulus_in_GPa": 511}, "structure": {"cell": {"a": 3.175, "c": 3.57}, "sites": [["Zr", "1a", 0, 0, 0], ["B", "2d", "1/3", "2/3", 0.5]], "relaxed_in": "rVV10", "starting_structure": "a measured one from the Crystallography Open Database"}, "notes_on_the_results": {"notes": ["Elastic constants in GPa (atoms relaxed under strains of about 2%, x along a and y in the plane of a and b): C₁₁ = 551, C₁₂ = 58.4, C₁₃ = 122, C₃₃ = 415, C₄₄ = 245.", "A polycrystal, by Hill's mean: bulk modulus 235 GPa, shear modulus 225 GPa, Young's modulus 511 GPa, Poisson's ratio 0.14."]}, "run_times": {"this_calculation": ["The learned potential PET-OMat, finite-difference Hessian to precondition DFT's relaxation, 4 runs (3 atoms): 1 to 7 s each on 4 vCPUs (AMD EPYC), summing to 16 s.", "VASP, rVV10 relaxation in a fixed cell for the elastic constants, 4 runs (3 atoms, 11,109 k-points): from 39 s (1 step) to 4.8 min (2 steps) on 16 vCPUs (AMD EPYC), summing to 10 min.", "Together these used 2.8 vCPU-hours."]}}